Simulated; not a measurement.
{"formula": "Nb2CP", "space_group": "P6_3/mmc", "property": "vacancy", "of": {"defect": "Nb vacancy", "charge": 0}, "method": {"name": "r²SCAN supercell, relaxed in a fixed cell", "program": "dft", "known_error": "In 25 pure metals the vacancy's energy was 0.3 eV from the measured one on average and up to 1.1 eV off; no alloy or metallic compound was checked, and of magnetic compounds only two oxides, whose O vacancies were 0.3 and 0.9 eV too high."}, "notes": ["It is in a supercell of 72 atoms that repeats every 9.9 Å.", "In the compound the chemical potential of Nb is at most its element's, and wherever it is lower, the vacancy costs less by as much."], "caution": "Some of these results are doubtful; see the notes after them.", "values": {"formation_energy_with_its_atom_put_in_its_element_eV": 3.57, "the_same_with_no_atom_moved_eV": 3.88, "element_as": "bcc Nb (space group Im-3m)", "change_of_net_moment_muB": 0.0}, "structure": {"cell": {"a": 3.305, "c": 11.549}, "sites": [["Nb", "4f", "1/3", "2/3", 0.5996], ["C", "2a", 0, 0, 0], ["P", "2c", "1/3", "2/3", 0.25]], "relaxed_in": "r²SCAN", "starting_structure": "a calculated one from the Materials Project"}, "ground_state": {"method": "r²SCAN", "program": "dft", "energy_above_hull_meV_per_atom": 11, "magnetic_order": "none"}, "notes_on_the_results": {"notes": ["The energy with no atom moved is rough, since it adds the gain by relaxing as found on the relaxation's coarser k-points.", "Relaxing moves the nearest atoms: 3 C by 0.02 Å outwards; 3 P by 0.05 Å inwards.", "The final run's finer k-points raised the vacancy's energy by 0.09 eV, which is included. A learned potential (PET-OMat) gave DFT its first guess, and found no other low minimum by pushing the atoms around this vacancy."]}, "run_times": {"this_property": ["The learned potential PET-OMat, relaxations of a supercell with a vacancy (71 atoms, 1 defect position): 41 s on 16 vCPUs (AMD EPYC).", "r²SCAN relaxation in a fixed cell, 2 runs (3×3×3 k-mesh): 31 s (72 atoms, 4 steps) and 33 s (71 atoms, 5 steps) on 16 vCPUs (AMD EPYC).", "r²SCAN single point, 4 runs (71 atoms): from 24 s (3×3×3 k-mesh) to 83 s (180 k-points) on 16 vCPUs (AMD EPYC), summing to 3.5 min.", "r²SCAN single point, 2 runs (8 atoms): 7 s (243 k-points) and 15 s (1,620 k-points) on 4 vCPUs (AMD EPYC).", "Together these used 85 vCPU-minutes.", "Its runs, timed or not, include those on the perfect crystal, but not any shared ones behind its element's energy."]}}